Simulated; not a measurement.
{"formula": "HfAu6Zn", "space_group": "C2/m", "property": "Bader charges", "method": {"name": "r²SCAN, with Bader's analysis of the density", "program": "our DFT code", "known_error": "In our tests on over 100 crystals, our DFT code's and VASP's mean charges of an element differed by 0.01 e in the median, and by about 0.3 e at most, in perchlorates, where our DFT code's match a calculation with all the electrons."}, "notes": ["Sites are numbered by element in the order of the structure's list, and are given only where an element's atoms differ by 0.05 e or more.", "A Bader charge is not an oxidation state: in a salt it's usually smaller, and in an alloy it also counts how the atoms share the space.", "Our own script averages the atoms' charges, and gives any maximum of the density on a bond between two like atoms of a non-metal or metalloid to those atoms.", "Electrons between the atoms, as in an electride, count as an atom's unless the density has a maximum there.", "The values leave out spin–orbit coupling."], "values": {"mean_charges_e": {"Hf": 1.95, "Au": -0.43, "Zn": 0.66}, "charges_of_unlike_sites_e": {"Au1": -0.34, "Au2": -0.52, "Au3": -0.44}, "mean_basin_volumes_Å3": {"Hf": 12.6, "Au": 19.0, "Zn": 11.9}}, "structure": {"cell": {"a": 9.203, "b": 4.173, "c": 7.971, "beta": 114.95}, "sites": [["Hf", "2a", 0, 0, 0], ["Au", "4i", 0.2351, 0, 0.3732], ["Au", "4i", 0.2543, 0, 0.874], ["Au", "4i", 0.4936, 0, 0.2574], ["Zn", "2c", 0, 0, 0.5]], "relaxed_in": "r²SCAN", "starting_structure": "a calculated one from the Alexandria database"}, "ground_state": {"method": "r²SCAN", "program": "our DFT code", "energy_above_hull_meV_per_atom": 40, "magnetic_order": "none"}, "run_times": {"this_property": ["Our DFT code, r²SCAN single point with Bader charges (8 atoms, 720 k-points): 16 s on 16 vCPUs (AMD EPYC)."]}}